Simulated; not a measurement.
{"formula": "La8Bi3Te4Se", "space_group": "R-3m", "property": "optical response and colour of a metal", "method": {"name": "r²SCAN+rVV10", "program": "dft", "known_error": "In our tests on 21 metals, its reflectance near 633 nm missed the measured one by 4 percentage points in the median, but by 19 to 28 in copper, TiN and AuAl₂, and in an earlier test by 38 in VN."}, "notes": ["The spectrum is that of independent particles, without local fields or spin–orbit coupling. The free electrons' damping isn't calculated, but taken as 0.1 eV. The transitions between bands are smeared by 0.1 eV, and their lifetimes, which would smooth peaks and dips, are left out.", "A reflectance is a flat surface's at normal incidence, and the colour is that of its mirror reflection in daylight. They and ε are means over polarisations. The film is free-standing and has that mean ε, and the sunlight is AM1.5G. The sphere is far smaller than the wavelength, and a value for a range is a mean over photon energy.", "r²SCAN+rVV10 misplaces the f levels of La, so the transitions from or to them are unreliable.", "The lowest plasmon is taken as the first energy at which ε₁ rises through zero with an ε₂ under 2, or under 5 if that zero is sharp. The strongest peak of energy loss can lie far higher."], "values": {"unscreened_plasma_energy_of_free_electrons_eV": 3.0, "least_unscreened_plasma_energy_over_polarisations_eV": 2.94, "polarisation_of_plasmon_and_onset": "none, as they are those of the mean ε", "lowest_plasmon_eV": 1.31, "interband_onset_eV": null, "width_of_clear_window_above_plasmon_eV": 0.0, "reflectance_percent": {"450 nm": 32, "550 nm": 27, "633 nm": 27, "650 nm": 26}, "permittivity_at_633_nm": {"ε1": 6.8, "ε2": 5.3}, "interband_ε2": {"0.5 eV": 16, "0.75 eV": 4.7, "1 eV": 2.1, "1.25 eV": 1.7, "1.5 eV": 2.1, "2 eV": 5.5, "3 eV": 8.4, "5 eV": 9.0}, "colour_CIELAB": {"L*": 60, "a*": 1, "b*": -6, "C*": 6}, "sunlight_absorbed_by_an_opaque_piece_percent": 61, "daylight_through_a_10_nm_film_percent": 54, "width_of_hyperbolic_range_eV": 0.0, "absorption_of_a_small_sphere_in_water_um2_per_um3": {"400 to 700 nm": 12, "700 to 1350 nm": 17}, "mean_interband_ε2_from_800_to_2500_nm": 3.9}, "structure": {"cell": {"a": 9.17, "c": 22.437}, "sites": [["La", "6c", 0, 0, 0.25], ["La", "18h", 0.1616, 0.8384, 0.5807], ["Bi", "9d", 0.5, 0, 0.5], ["Te", "3a", 0, 0, 0], ["Te", "9e", 0.5, 0, 0], ["Se", "3b", 0, 0, 0.5]], "relaxed_in": "r²SCAN+rVV10", "starting_structure": "a calculated one from the Alexandria database"}, "ground_state": {"method": "r²SCAN+rVV10", "program": "dft", "energy_above_hull_meV_per_atom": 17, "magnetic_order": "none"}, "notes_on_the_results": {"notes": ["The free electrons' plasma energy is 3.00 eV (2.9 across c and 3.1 along c). With the transitions between bands, the lowest plasmon lies at 1.31 eV, where the mean ε₁ rises through zero and ε₂, with the free electrons' part, is 2.1. With such a loss a zero counts only if its width is under a fifth of its energy, and this one's width is 0.22 eV, which depends on the assumed damping. By axis, the lowest plasmons are: 1.31 eV across c and 1.32 eV along c.", "Up to 8 eV, the mean ε₂ of the transitions between bands has a local peak of 9.9 at 5.2 eV. It is already over 1 at 0.3 eV, the lowest energy that is looked at, so no onset is given. It is over 1 at the plasmon, so no clear window, in which it would stay under 1, opens there.", "Between 0.5 and 5 eV, a small sphere of it in water absorbs with its most prominent peak at 1.17 eV, where its cross-section for each volume is 57 μm² per μm³ and ε is −3.4 + 1.9i. The sphere's plasmon needs ε₁ near −3.5 and a small ε₂.", "From 5.35 eV to 5.51 eV, ε₁ is negative for one polarisation and positive for another, and that is the widest of several such stretches. But to count as hyperbolic it has to be larger in size than ε₂ in both, and no such range is 0.05 eV wide. Within that stretch it comes nearest at 5.44 eV, where ε is 0.18 + 9.0i across c and −0.11 + 8.5i along c."]}, "run_times": {"this_property": ["r²SCAN+rVV10 single point with independent-particle optics (16 atoms, 5×5×5 k-mesh, 349 bands, k·p interpolation between the k-points): 67 s on 16 vCPUs (AMD EPYC)."]}}